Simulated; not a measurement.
{"formula": "YbPdGa", "space_group": "Pnma", "property": "plasma frequency and Fermi velocity", "method": {"name": "r²SCAN", "program": "The DFT code and BoltzTraP2 26.3.1", "known_error": "In our tests on 28 metals, its plasma frequencies missed the measured ones by 13% in the median and were mostly too high, most of all in the magnets Fe and FeSn, at 1.7 and 2.6 times the measured."}, "notes": ["BoltzTraP2 interpolated the bands from 2700 irreducible k-points. The sums over the Fermi surface are at 300 K, without spin–orbit coupling. The plasma frequency is Drude's, unscreened. All electrons are taken to have one mean free path λ, which isn't calculated. Correlations that make electrons heavier are left out.", "The remaining notes are on the crystal's structure and ground state.", "r²SCAN binds trivalent Yb too weakly, by about 0.6 eV for each Yb atom beyond its usual error, and divalent YbCl₂ by 0.4, in our tests against measurement. It also puts Yb's filled 4f levels too high, which narrows the gap of a compound of divalent Yb or closes it."], "caution": "The crystal's structure or ground state is in some doubt; see the notes after the results.", "values": {"plasma_frequency_eV": 3.5, "rms_fermi_velocity_1e5_m_per_s": 3.11, "resistivity_times_mean_free_path_1e-16_ohm_m2": 13.9, "lowest_plasma_frequency_eV": 2.44, "highest_plasma_frequency_eV": 4.27, "resistivity_times_mean_free_path_along_best_axis_1e-16_ohm_m2": 9.23, "resistivity_times_mean_free_path_along_worst_axis_1e-16_ohm_m2": 25.2}, "structure": {"cell": {"a": 6.927, "b": 4.399, "c": 7.635}, "sites": [["Yb", "4c", 0.0178, 0.25, 0.192], ["Pd", "4c", 0.2858, 0.25, 0.8955], ["Ga", "4c", 0.1676, 0.25, 0.5733]], "relaxed_in": "r²SCAN", "starting_structure": "a calculated one from the Materials Project"}, "ground_state": {"method": "r²SCAN", "program": "dft", "energy_above_hull_meV_per_atom": 0, "magnetic_order": "none"}, "notes_on_the_results": {"notes": ["The plasma frequency is 4.27 eV along b, 3.54 along a and 2.44 along c, with a root mean square of 3.50. On their own k-mesh, these sums have 0.94 states per eV and atom at the Fermi level.", "The resistivity times λ is 9.23 × 10⁻¹⁶ Ω m² along b, 14.7 along a and 25.2 along c, with a harmonic mean of 13.9.", "The remaining notes are on the crystal's structure and ground state.", "Learned potentials relaxed some other structures of this formula and put them higher, and DFT didn't calculate them, so one may still be lower.", "Spin–orbit coupling takes the ground state's density of states at the Fermi level from 0.94 to 1.65 per eV per atom. So large a change may come from a sharp peak, and is then unreliable."]}, "run_times": {"this_property": ["r²SCAN single point with band energies, 13 runs (12 atoms, 192 k-points): from 15 s (bands at 69 k-points) to 45 s (bands at 675 k-points) on 16 vCPUs (AMD EPYC), summing to 6.5 min.", "BoltzTraP2, band interpolation and Boltzmann transport, 5 runs (12 atoms, 34 bands): from 7 s (69 irreducible k-points) to 66 s (2,700 irreducible k-points) on 4 vCPUs (AMD EPYC), summing to 1.9 min.", "Together these used 1.9 vCPU-hours."]}}